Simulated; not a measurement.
{"film": "amorphous InGaZnO₄", "defect": "an oxygen vacancy", "method": "Plane-wave PAW DFT in VASP 6.6.1, with the potentials In_d, Ga_d_GW, Zn, O and H, at 450 eV, in a periodic amorphous cell of about 72 metal atoms, made self-consistent at the one k-point (¼, ¼, ¼). Each run begins with a rough one in PBEsol, which in a charged cell gives a BRMIX warning, as it starts from neutral atoms. Every run is a single point at a structure that r²SCAN relaxed in our DFT code, in a cell that a learned potential had quenched. A defect's structure is a minimum from a search about one site. It needn't be the lowest there, nor its charge the stable one. The cell has one defect for about 100 O, and a uniform background cancels any charge. Its O are matched to the perfect film's by the least movement, which also names any vacant site, and a distance from the defect is from the nearest of that site and its H. r²SCAN and LAK are meta-GGAs, and HSE06 is a screened hybrid. A quadrupole coupling, as NMR sees it, is C_Q = eQV_zz/h, where V_zz is the largest principal value in size of the electric field gradient at the nucleus, with the atoms at rest and no spin. η is that tensor's asymmetry, from 0 to 1, and near 1 the sign of C_Q means little. Q is 2.85783 for ²H, −25.58 for ¹⁷O, 772 for ¹¹⁵In, 107 for ⁷¹Ga and 122 for ⁶⁷Zn, in mb (Pyykkö, Mol. Phys. 116, 1328, 2018), the last good to 8%. The cores are frozen, so their polarisation is left out. The atoms described are any H, any hydroxyl's O, the nearest metal to any H on metal and, where electrons are trapped, the nearby metal or pair of metals whose spheres gain most s electrons in r²SCAN. Beside an H, those must also match the metals that hold the electrons in our DFT code. If that leaves no O or no metal, the most changed one is added, which is that within 4 Å whose 1s level the defect moves most, up or down. In, Ga and Zn count as bonded to O within 2.65, 2.35 and 2.5 Å, and to H within 2.45, 2.2 and 2.25, and H to O within 1.3.", "film's_making": "The film is modelled by 8 cubic, periodic and stoichiometric cells of 168 atoms, with no surface and no hydrogen of their own. A learned potential cooled each from a melt, at 10 K/ps from 1,900 to 700 K, at no pressure. r²SCAN relaxed the cells to zero pressure, though a cube keeps a shear stress of about 1 GPa, and aged them: it put a vacancy (neutral, and +2) or a proton at each O, or a hydride beside each metal atom, relaxed, undid that and relaxed again, and kept any form that was over 0.04 eV lower with no O–O or metal–metal bond. A wider search can still find lower ones. A sputtered or ALD film isn't made so, and its structure may differ.", "known_errors": "Against PySCF's r²SCAN with all electrons in 11 small molecules, the gradients at In, Ga and Zn were on average 10 to 12% too small with the usual potentials, and 2 to 4% with semicore ones, which free the next s and p shells. With either they were about 4% too small at O, and 3% too large at H. In four cells of amorphous InGaZnO₄, semicore potentials raised In's by 10%, Ga's by 9% and Zn's by 4%. No value here is corrected for that. In five defects' cells with the usual potentials, a cutoff of 600 eV or four k-points moved an element's in r²SCAN by under 1% on average. No larger cell was tried, and no second code has repeated a film.", "lab_check": "Against seven measured couplings of Zn, Ga and O in crystalline oxides and hydroxides, r²SCAN's median miss was 20%, which misses our bar of 15%, LAK's 20% and HSE06's 18%. r²SCAN's were 20 to 26% too small at three Ga, 43% at the one Zn, and up to 17% too large at three O. With semicore potentials, which we tried afterwards, its median miss was 18%. We found none at In or H, or in a film.", "series": "Quadrupole couplings: oxygen vacancies in amorphous InGaZnO₄", "cell": {"name": "cell 1, site 94", "atoms_with_no_defect": "In24 Ga24 Zn24 O96", "side_Å": 12.93, "film's_density_g/cm³": 5.84}, "charge": "0", "metals_about_the_vacant_site_in_the_perfect_film": "In3", "atoms_within_4_Å_of_the_defect_or_described_below,_by_their_numbers_in_this_cell,_xyz_in_Å": "the vacant site: 0.00 0.00 0.00; In 13: 0.13 1.64 0.59; In 17: -1.37 -0.49 -1.10; In 3: 1.81 -0.97 -0.05; O 139: 0.46 -2.06 -1.24; O 127: 0.58 0.74 2.56; O 166: -2.79 -0.39 0.60; O 153: 2.42 0.43 -1.55; O 162: 1.31 -2.12 1.69; O 121: 0.23 2.78 -1.26; Zn 51: 0.93 1.54 -2.51; O 86: -0.48 0.32 -3.04; O 126: -2.51 1.45 -1.37; In 2: -0.06 -1.19 3.00; O 76: -1.28 -2.49 1.98; O 94: -1.79 2.82 0.82; Ga 38: -2.95 1.39 1.23; O 72: 3.31 0.88 1.13; O 101: 1.35 3.09 1.45; O 136: -2.16 -2.13 -2.29; Zn 65: -1.68 3.18 -1.26", "about_this_form": ["In r²SCAN this form's highest filled level lies 0.3 to 0.7 eV under the conduction edge. "], "nuclei": [{"nucleus": "¹⁷O of atom 139", "is": "the most changed O within 4 Å", "neighbours_(and_how_many_O_each_metal_has)": "Zn at 2.10 Å (4 O), In at 2.11 Å (4 O), In at 2.28 Å (5 O), In at 2.42 Å (5 O)", "from_the_defect_Å": 2.45, "in_the_perfect_film": "Zn at 1.98 Å (5 O), In at 2.04 Å (5 O), In at 2.14 Å (5 O)", "moved_from_there_Å": 0.45, "in_the_perfect_film_in_r²SCAN": {"C_Q_MHz": 3.68, "η": 0.76}, "C_Q_MHz": {"r²SCAN": 4.61, "LAK": 4.3, "HSE06": 4.78}, "η": {"r²SCAN": 0.12, "LAK": 0.15, "HSE06": 0.05}}, {"nucleus": "¹¹⁵In of atom 13", "is": "a metal with a share of the trapped electrons", "neighbours": "O at 2.08, 2.18, 2.21 and 2.27 Å; nearest metal Zn at 3.02 Å", "from_the_defect_Å": 1.75, "in_the_perfect_film": "O at 2.04, 2.05, 2.13, 2.16 and 2.19 Å; nearest metal Zn at 3.03 Å", "moved_from_there_Å": 0.31, "s_electrons_gained_in_r²SCAN": 0.1, "in_the_perfect_film_in_r²SCAN": {"C_Q_MHz": 323, "η": 0.68}, "C_Q_MHz": {"r²SCAN": 348, "LAK": 351, "HSE06": 366}, "η": {"r²SCAN": 0.69, "LAK": 0.76, "HSE06": 0.72}}], "other_atoms_within_4_Å": {"columns": "the atom (and its neighbours), its distance from the defect in Å, C_Q in MHz in the perfect film in r²SCAN, the same here in r²SCAN, LAK and HSE06, and η here in r²SCAN", "rows": ["In 17 (5 O) 1.82 -173 -136 -133 -142 0.78", "In 3 (4 O, was 5 O) 2.06 -161 189 184 197 0.77", "O 127 (In3Zn) 2.73 -2.24 -2.05 -1.95 -2.28 0.43", "O 166 (In2Ga) 2.88 5.19 5.55 5.26 5.71 0.14", "O 153 (In2GaZn) 2.91 1.77 1.95 1.78 2.09 0.72", "O 162 (In2GaZn) 3.01 -1.84 2.67 2.48 2.76 0.63", "O 121 (InZn3) 3.06 -1.23 -1.33 -1.32 -1.40 0.83", "Zn 51 (4 O) 3.09 23.1 28.3 28.8 28.8 0.64", "O 86 (InGaZn2) 3.09 -1.69 -1.77 -1.75 -1.86 0.26", "O 126 (InGaZn) 3.21 4.64 4.56 4.33 4.71 0.12", "In 2 (5 O) 3.23 236 197 195 207 0.85", "O 76 (InGaZn) 3.43 4.95 4.79 4.44 4.99 0.82", "O 94 (InGaZn2) 3.44 2.37 2.75 2.60 2.86 0.43", "Ga 38 (4 O) 3.49 -15.9 -15.4 -15.4 -16.1 0.41", "O 72 (In2Ga) 3.61 4.20 2.67 2.48 2.85 0.76", "O 101 (In2Zn) 3.68 3.34 3.51 3.18 3.72 0.10", "O 136 (In2Ga) 3.80 5.92 5.68 5.33 5.83 0.62", "Zn 65 (4 O) 3.81 25.0 22.1 22.5 22.7 0.70"]}, "run_times": ["r²SCAN ground state, with core levels and field gradients, in VASP, 2 runs (167 to 168 atoms): 577 to 859 s each on 16 vCPUs (AMD EPYC).", "LAK ground state, with core levels and field gradients, in VASP (167 atoms): 689 s on 16 vCPUs (AMD EPYC).", "HSE06 ground state, with core levels and field gradients, in VASP (167 atoms): 3,491 s on 16 vCPUs (AMD EPYC)."]}